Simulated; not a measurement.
{"formula": "Am6HfO12", "space_group": "R-3", "property": "band gap", "method": {"name": "HSE06, without phonons or spin–orbit coupling", "program": "Our DFT code, with its own PAW data", "known_error": "We have no test on such magnets, and in our tests on four magnetic dioxides of actinides HSE06 missed the measured gap by 0.3 eV on average."}, "notes": ["With americium this gap may depend on the code: in our one test, of its diiodide, VASP's was 0.4 eV narrower than our DFT code's.", "HSE06 with spin–orbit coupling isn't set up here for magnets.", "Spin–orbit coupling, which is left out, splits a partly filled f shell, and may change this gap markedly.", "The remaining notes are on the crystal's structure and ground state.", "Nearly all the compounds of Am from which the hull is built are copies of like elements' compounds, so a missing competing phase is likelier than usual.", "A partly filled 5f shell has several states in r²SCAN, and a calculation can end in one that is up to 0.1 eV per atom above the lowest, with another gap and another ranking of the magnetic orders. In our tests against measurement, r²SCAN bound trivalent americium too weakly, by about 0.8 eV for each Am atom, and tetravalent by 0.4. So it can make americium divalent where it really isn't.", "r²SCAN can give a metal moments that are too large, or that the real one lacks, and can choose the wrong order."], "caution": "The crystal's structure or ground state is in some doubt; see the notes after the results.", "values": {"band_gap_eV": 0.22, "gap_type": null, "least_direct_gap_eV": null, "band_gap_with_spin_orbit_eV": null}, "structure": {"cell": {"a": 10.019, "c": 9.548}, "sites": [["Am", "18f", 0.0491, 0.2574, 0.6557], ["Hf", "3a", 0, 0, 0], ["O", "18f", 0.0336, 0.2247, 0.4012], ["O", "18f", 0.0403, 0.1992, 0.8916]], "relaxed_in": "r²SCAN", "starting_structure": "a guess, made by putting other elements into another crystal's structure, with its cell estimated from like compounds, by learned potentials and a fit to DFT's volumes"}, "ground_state": {"method": "r²SCAN", "program": "our DFT code", "energy_above_hull_meV_per_atom": 0, "band_gap_eV": 0.0, "band_gap_with_spin_orbit_eV": 0.0, "magnetic_order": "ferromagnetic"}, "notes_on_the_results": {"notes": ["By itself the majority spin has a gap of 0.22 eV, and the minority spin one of 5.47.", "The band edges were sought over the whole zone, but the least direct gap wasn't.", "HSE06's state is the lowest that our DFT code found in a search among other orbitals, spin states and valences, in the ground state's cell and magnetic order.", "It lies 1.5 meV per atom below the state that HSE06 reaches without a search, which has no gap.", "So the result hangs on a very small difference in energy.", "Atoms of Am whose moments are alike in size in r²SCAN, at about 5.12 μB, have from 5.19 to 5.47 μB in it.", "Its electrons have less symmetry than the structure, which wasn't relaxed in that state.", "A distortion would probably widen the gap.", "The search can miss a lower state, and doesn't try orders of the charges or orbitals that need a larger cell.", "The gap is from a k-mesh of 64 points, and changes by under 1% on one of 216.", "The remaining notes are on the crystal's structure and ground state.", "The ground state's moments on americium are the spins alone, without the orbital moments that spin–orbit coupling brings. The real moments on americium, and their order, may be quite different, or they may vanish.", "r²SCAN puts the filled 5f levels of americium too high and the empty ones too low, which can close a gap, and then makes its magnetic order unreliable. Such salts are usually insulators, so the real crystal may well have a gap."]}, "run_times": {"this_property": ["Our DFT code, HSE06 single point (19 atoms, 4×4×4 k-mesh, spin-polarised): 5.0 min on 16 vCPUs (Intel Xeon).", "Our DFT code, HSE06 search for a lower state of the electrons (19 atoms, 4×4×4 k-mesh, spin-polarised): 30 min on 16 vCPUs (Intel Xeon).", "Our DFT code, HSE06 single point with a search for the band edges (19 atoms, 4×4×4 k-mesh, spin-polarised): 4.5 min on 16 vCPUs (Intel Xeon).", "Our DFT code, HSE06 single point with a search for the band edges, on a denser k-mesh (19 atoms, 6×6×6 k-mesh, spin-polarised): 29 min on 16 vCPUs (Intel Xeon).", "Together these used 18 vCPU-hours."]}}